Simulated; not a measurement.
{"formula": "Na2Yb(CO3)2F", "space_group": "C2/c", "property": "magnetic ground state among collinear orders", "method": {"name": "r²SCAN", "program": "dft", "known_error": "On compounds of Ce, Yb and the actinides in our tests, it told rightly whether a magnet has a net moment or is an antiferromagnet in 29 of 41, and gave moments to 30 of 43 that have no magnetic order. Its competing phases and elements may have used any of our builds. Put on one zero, their energies agreed within 0.13 meV per atom in nine of ten, but about one magnetic run in fifty ended in another state."}, "notes": ["The moments are spins alone, and a site's is that within a sphere whose radius is about 0.4 of its atom's shortest bond.", "The values with spin–orbit coupling rest on a further run, with no atom moved and the spins started along c. All the others leave it out.", "r²SCAN binds trivalent Yb too weakly, by about 0.6 eV for each Yb atom beyond its usual error, and divalent YbCl₂ by 0.4, in our tests against measurement. It also puts Yb's filled 4f levels too high, which narrows the gap of a compound of divalent Yb or closes it.", "Beside the open 4f shell of trivalent Ce, Eu or Yb, the gap in r²SCAN usually opens at the 4f levels, and was 4 to 8 times too narrow in our tests on five oxides."], "caution": "Some of these results are doubtful; see the notes after them.", "values": {"magnetic_order": "ferromagnetic", "kind_of_order_is_decided_in_this_method": false, "net_moment_μB_per_formula_unit": 1.0, "magnetisation_T": 0.08, "site_moments_μB": {"Yb": 0.92}, "with_spin_orbit": {"sizes_of_spin_moments_μB": {"Yb": 0.85}, "net_spin_moment_μB_per_formula_unit": 0.92}, "without_it_on_the_same_k_points": {"sizes_of_spin_moments_μB": {"Yb": 0.92}, "net_spin_moment_μB_per_formula_unit": 1.0}, "list_of_orders": [{"order": "spins opposed in none of the Yb–Yb pairs at 3.53 Å, all at 3.94 Å and all at 7.37 Å", "energy_meV_per_magnetic_atom": -0.1}, {"order": "spins opposed in none of the Yb–Yb pairs at 3.53 Å, all at 3.94 Å and none at 7.37 Å", "energy_meV_per_magnetic_atom": -0.1}, {"order": "spins opposed in all of the Yb–Yb pairs at 3.53 Å, all at 3.94 Å and all at 7.37 Å", "energy_meV_per_magnetic_atom": -0.1}, {"order": "spins opposed in all of the Yb–Yb pairs at 3.53 Å, all at 3.94 Å and none at 7.37 Å", "energy_meV_per_magnetic_atom": -0.1}, {"order": "parallel spins", "energy_meV_per_magnetic_atom": 0}]}, "structure": {"cell": {"a": 17.313, "b": 6.052, "c": 11.199, "beta": 92.73}, "sites": [["Na", "8f", 0.1113, 0.0936, 0.3779], ["Na", "8f", 0.2543, 0.0951, 0.1367], ["Yb", "8f", 0.06, 0.3402, 0.6268], ["C", "8f", 0.0601, 0.2074, 0.1145], ["C", "8f", 0.2086, 0.4155, 0.5825], ["O", "8f", 0.0031, 0.3206, 0.0654], ["O", "8f", 0.0746, 0.0126, 0.0807], ["O", "8f", 0.1006, 0.3053, 0.1974], ["O", "8f", 0.154, 0.4176, 0.4978], ["O", "8f", 0.1949, 0.2989, 0.6761], ["O", "8f", 0.2307, 0.0279, 0.9273], ["F", "8f", 0.059, 0.2498, 0.8189]], "relaxed_in": "r²SCAN", "starting_structure": "a calculated one from the Materials Project"}, "ground_state": {"method": "r²SCAN", "program": "dft", "energy_above_hull_meV_per_atom": 14}, "notes_on_the_results": {"notes": ["By their coarse meshes of k-points, the list's energies can be several meV off.", "The lowest orders that were compared lie within 1 meV per magnetic atom of each other, so in this method the crystal would order only below about 10 K, if at all, unless other pairs of spins couple more strongly.", "The magnetic order is undecided, since the lowest states are too close to rank with confidence. One of them has opposed spins and no net moment, and the values are for another.", "No state is clearly lower than this one, of those found from 14 collinear starts. The list's distances and energies, per Yb, are from rougher runs with fewer k-points, on the structure relaxed from parallel spins. With the full k-points, and relaxed only where that promised a gain, the best other state lies 0.1 meV per Yb lower. That is so slight that parallel spins are shown by convention. In the rougher runs, an opposed order at +0.1 meV per Yb has a gap in r²SCAN that is 0.05 eV wider than parallel spins'. The list leaves out further states, from 0.0 up."]}}